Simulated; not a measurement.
{"formula": "Ta3VMoSe10", "space_group": "R3m", "property": "plasma frequency and Fermi velocity", "method": {"name": "r²SCAN+rVV10", "program": "The DFT code and BoltzTraP2 26.3.1", "known_error": "In our tests on 28 metals, its plasma frequencies missed the measured ones by 13% in the median and were mostly too high, most of all in the magnets Fe and FeSn, at 1.7 and 2.6 times the measured."}, "notes": ["BoltzTraP2 interpolated the bands from 514 irreducible k-points. The sums over the Fermi surface are at 300 K, without spin–orbit coupling. The plasma frequency is Drude's, unscreened. All electrons are taken to have one mean free path λ, which isn't calculated. Correlations that make electrons heavier are left out.", "These are the figures of the magnetic order that is given, and can change much with that order.", "The remaining notes are on the crystal's structure and ground state.", "Without a U, r²SCAN+rVV10 can turn an insulating sulfide or selenide with moments into a metal, as r²SCAN did GaV₄S₈ in our tests, though most such metals had no gap in HSE06 either.", "r²SCAN+rVV10 can give a metal moments that are too large, or that the real one lacks, and can choose the wrong order."], "caution": "The crystal's structure or ground state is in some doubt; see the notes after the results.", "structure": {"cell": {"a": 3.407, "c": 96.661}, "sites": [["Ta", "3a", 0, 0, 0], ["Ta", "3a", 0, 0, 0.1984], ["Ta", "3a", 0, 0, 0.5992], ["V", "3a", 0, 0, 0.3995], ["Mo", "3a", 0, 0, 0.7985], ["Se", "3a", 0, 0, 0.05], ["Se", "3a", 0, 0, 0.0823], ["Se", "3a", 0, 0, 0.2485], ["Se", "3a", 0, 0, 0.2832], ["Se", "3a", 0, 0, 0.4484], ["Se", "3a", 0, 0, 0.482], ["Se", "3a", 0, 0, 0.6493], ["Se", "3a", 0, 0, 0.684], ["Se", "3a", 0, 0, 0.8477], ["Se", "3a", 0, 0, 0.8824]], "relaxed_in": "r²SCAN+rVV10", "starting_structure": "a calculated one, made by putting other elements into a structure from the Materials Project or the Crystallography Open Database and relaxing it with the learned potential PET-OMat"}, "values": {"plasma_frequency_eV": 1.78, "rms_fermi_velocity_1e5_m_per_s": 2.88, "resistivity_times_mean_free_path_1e-16_ohm_m2": 47.0, "lowest_plasma_frequency_eV": 0.23, "highest_plasma_frequency_eV": 2.18, "resistivity_times_mean_free_path_along_best_axis_1e-16_ohm_m2": 31.7, "resistivity_times_mean_free_path_along_worst_axis_1e-16_ohm_m2": null, "spin_polarisation_of_current_percent": -4}, "ground_state": {"method": "r²SCAN+rVV10", "program": "dft", "energy_above_hull_meV_per_atom": 26, "magnetic_order": "ferromagnetic", "kind_of_order_is_decided_in_this_method": false}, "notes_on_the_results": {"notes": ["The plasma frequency is 2.18 eV in the ab plane and 0.23 along c, with a root mean square of 1.78.", "The resistivity times λ is 31.7 × 10⁻¹⁶ Ω m² in the ab plane and 1500 along c, with a harmonic mean of 47.0. A product of over 999 isn't given as a value, since it is only rough, and the k-mesh's noise can make it far too low.", "The mean plasma frequency is 1.24 eV for the majority spin and 1.29 eV for the minority spin, which add in squares. In these sums the two spins have 0.13 and 0.19 states per eV and atom, with root-mean-square velocities of 3.13 and 2.70 × 10⁵ m/s. With one relaxation time, the current's spin polarisation is 4%, in favour of the minority spin.", "The remaining notes are on the crystal's structure and ground state.", "The crystal's relaxation moved far from the starting structure.", "The magnetic order is undecided, since the lowest states are too close to rank with confidence.", "Spin–orbit coupling takes the ground state's density of states at the Fermi level from 0.32 to 0.48 per eV per atom."]}, "run_times": {"this_property": ["r²SCAN+rVV10 single point with band energies, 5 runs (15 atoms, 315 k-points, spin-polarised): from 3.2 min (bands at 200 k-points) to 5.4 min (bands at 514 k-points) on 16 vCPUs (AMD EPYC), summing to 22 min.", "BoltzTraP2, band interpolation and Boltzmann transport, 3 runs (15 atoms, 12 bands): from 2 s (514 irreducible k-points) to 4 s (200 irreducible k-points) on 4 vCPUs (AMD EPYC), summing to 9 s.", "Together these used 6.0 vCPU-hours."]}}